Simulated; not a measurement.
{"step": "Ta(CH3O)2* + H* → Ta(CH3O)* + CH3OH*", "face": "TaSi₂(10-12)", "about": "Part of a network of reactions for the thermal atomic layer deposition of TaSi2 on itself. The slab was cut from the crystal at rev-vdW-DF2's lattice (a = 4.800, c = 6.586 Å), and is 7.6 Å thick, with its lowest 52% of atoms held and Si outermost. In rev-vdW-DF2 it had the lowest surface energy of 24 endings of 6 low-index faces that aren't polar, each in its smallest cell, at chemical potentials midway between those of the film's equilibria with its two neighbouring solids. In rev-vdW-DF2's tests of this slab with Cl, CO and an adatom, a finer k-mesh than the energies' moved an energy of adsorption by up to 0.009 eV (0.6%), a wider cell (where the site was the same) by 0.01 eV (0.7%), and more held layers by 0.06 eV (3.8%), where the percentages are of those energies' mean size.", "method": "Plane-wave PAW DFT in our DFT code. rev-vdW-DF2 made the structures and vibrations, from starts that learned potentials proposed, and r²SCAN+rVV10, optB88-vdW and RPBE are single points on those structures. optB88-vdW is close kin to rev-vdW-DF2, so their agreement shows little, and RPBE has no dispersion, so it binds large fragments too weakly. A star marks what is adsorbed. Each fragment is alone in its cell on a clean face, where a film that grows is crowded and rough. Energies are electronic, with no zero-point energy unless they say so. The slab is Ta27Si60, with its lowest 45 atoms held, in a cell of 1.53 nm² by 25 Å, with a dipole correction. Its k-mesh is 2×2 shifted for structures and 3×3 shifted for energies, which are extrapolated from a Gaussian smearing of 0.2 eV. Each energy had a search for lower electronic states. rev-vdW-DF2's also tested for a magnet, and the other methods have spin only where it found one. Wavenumbers are with the slab held still, so by the reduced mass the stretch of a bond to one of its atoms is too low, by up to about half where that atom is much the lighter. Reactants and products are each at their lowest found, and apart, from runs that aren't among those timed here. Atoms count as bonded within 1.22 times the sum of their covalent radii plus 0.1 Å, and hollows of different stacking aren't told apart.", "search": "The learned potential PET-MAD began 36 scans and 80 guesses with the bonds half made, and refined the lowest. Another learned potential climbed from 32 copies of the lowest tops. DFT tried 2 of the lowest paths, and a lower one may exist. Moves between sites and conformers are taken to be faster than the step. One calculator jumped between all these structures, which is the likely cause of any warning on its trajectory's energy.", "known_errors": ["Against 15 barriers of small molecules on Ru, Rh, Ir and NiAl, derived from measurements (three are those of functionals that match molecular beams, one of them RPBE), the mean absolute error was 0.41 eV (46% of the mean size) in rev-vdW-DF2, 0.50 (55%) in r²SCAN+rVV10, 0.35 (39%) in optB88-vdW and 0.16 (18%) in RPBE. On average rev-vdW-DF2 put the 7 from the gas 0.56 eV (77%) too low, the 5 splittings on the surface 0.29 eV (31%) too low and the 3 recombinations 0.28 eV (22%) too high. In rev-vdW-DF2, 29 differences between them of over 0.2 eV (0.87 on average) were 58% off, and 86% had the right sign. So rev-vdW-DF2 missed our pass mark (0.2 eV and 25%, with differences under 50% off and 85% right in sign). RPBE met it. Trends between faces are barely tested. No measured case had a halogen, a precursor or a large ligand, or was on Mo or a silicide.", "In all 26 whole reactions that were checked against tabulated enthalpies (of metal halides, carbonyls and RuO₄), all four methods put the way from the gaseous precursor to the film too far uphill, by a mean 1.6 to 1.9 eV a molecule (47% to 57% of the mean size). Their spread doesn't show this error, and how it's shared among the steps is unknown.", "A random 162 steps were searched again on PET-MAD alone, about three times as hard and from another seed. In rev-vdW-DF2 its top was over 0.1 eV lower (about 14% of a typical barrier) in 24, and that much higher in 11. Only 10 of the lower ones were converged saddles that lead to the products, and those were at most 0.5 eV lower.", "As a test of the program alone, VASP made r²SCAN+rVV10 single points on the same structures for 1099 steps of smaller fragments without spin. Its barriers differed from our DFT code's by a mean 0.004 eV (0.6% of their mean size), and by at most 0.03."], "outcome": "The top is a saddle that was converged on DFT's forces, with a negative curvature along its mode. DFT relaxations from its two sides gave the structures before and after it. Those could stop at 0.05 eV/Å, so either may be a shelf and no true minimum.", "top_above_the_reactants_eV": {"r²SCAN+rVV10": 1.86, "optB88-vdW": 1.73, "RPBE": 1.67}, "reaction_energy_eV": {"rev-vdW-DF2": 0.99, "r²SCAN+rVV10": 1.07, "optB88-vdW": 1.03, "RPBE": 0.76, "range": "0.31 eV, 32% of their mean size (0.08 eV without RPBE)", "signs": "agree"}, "rates": {"about": "By transition-state theory, at kT/h over the highest in free energy of the top and the two sides, with no tunnelling, diffusion or count of equivalent paths. Where two fragments meet, a constant is per site, and is to be multiplied by both coverages. The adsorbate's atoms vibrate harmonically on a rigid slab, with imaginary modes and those under 50 cm⁻¹ raised to that, which understates the entropy of what is loosely bound.", "°C": [200, 300, 400], "forward": {"rev-vdW-DF2_zero_point_change_to_the_top_eV": -0.08, "rev-vdW-DF2_prefactor_over_the_top_at_300_°C_per_s": "1.8e+13", "log10_rate_constant_per_s": {"rev-vdW-DF2": [-4.2, -1.1, 1.1], "r²SCAN+rVV10": [-5.7, -2.3, 0.0], "optB88-vdW": [-4.4, -1.3, 1.0], "RPBE": [-3.7, -0.7, 1.4], "range": [2.0, 1.6, 1.4], "range_without_RPBE": [1.5, 1.2, 1.1]}}, "backward": {"rev-vdW-DF2_zero_point_change_to_the_top_eV": -0.2, "rev-vdW-DF2_prefactor_over_the_top_at_300_°C_per_s": "3.2e+12", "log10_rate_constant_per_s": {"rev-vdW-DF2": [6.9, 7.9, 8.7], "r²SCAN+rVV10": [6.2, 7.4, 8.2], "optB88-vdW": [7.1, 8.1, 8.8], "RPBE": [4.9, 6.3, 7.2], "range": [2.2, 1.8, 1.6], "range_without_RPBE": [0.9, 0.7, 0.6]}}}, "in_rev-vdW-DF2": {"apart": {"Ta(CH3O)2*": "Ta to 5 Si and 2 Ta; O to 1 Si", "H*": "H to 1 Si and 1 Ta", "Ta(CH3O)*": "Ta to 5 Si and 2 Ta", "CH3OH*": "O to 1 Ta"}, "along_the_path": {"before": {"eV_against_the_top_on_the_structures_mesh": -1.01, "parting_Ta1–O11_Å": 2.1, "forming_O11–H12_Å": 2.78, "bonded": "Ta to 5 Si and 2 Ta; O to 1 Ta; H to 1 Si"}, "top": {"eV_against_the_top_on_the_structures_mesh": 0.0, "parting_Ta1–O11_Å": 3.04, "forming_O11–H12_Å": 1.38, "bonded": "Ta to 5 Si and 2 Ta; O to 1 Ta; H to 1 Si"}, "after": {"eV_against_the_top_on_the_structures_mesh": -0.46, "parting_Ta1–O11_Å": 3.17, "forming_O11–H12_Å": 0.98, "bonded": "Ta to 5 Si and 2 Ta; O to 1 Ta"}}, "at_the_top": {"bonds_to_the_slab_Å": {"Ta1–Si(s)": [2.58, 2.61, 2.65, 2.73, 2.75], "Ta1–Ta(s)": [3.06, 3.25], "O11–Ta(s)": [2.21], "H12–Si(s)": [1.67]}, "own_bonds_Å": {"Ta1–O6": 1.88, "C2–O6": 1.4, "C7–O11": 1.43}, "bader_charge_e": 0.12, "bader_charges_e": {"Ta1": 1.33, "C2": 0.54, "O6": -1.14, "C7": 0.48, "O11": -1.09}, "work_function_eV": {"clean": 4.94, "with_it": 4.22}, "d_band_centre_of_the_bonded_atoms_when_clean_eV": 0.62, "largest_move_of_a_slab_atom_Å": 0.37, "wavenumbers_cm-1": "1000i 29 40 61 86 94 118 126 136 151 161 181 215 255 344 490 775 982 1059 1129 1133 1135 1137 1146 1408 1419 1424 1430 1438 1440 2873 2919 2931 2971 2989 2993", "structure_Å": "Ta1 0.00 0.00 0.94; C2 -0.11 -0.44 4.17; H3 0.82 -0.85 4.59; H4 -0.37 0.49 4.71; H5 -0.92 -1.17 4.30; O6 0.07 -0.16 2.81; C7 -3.40 0.18 2.47; H8 -2.77 1.09 2.48; H9 -3.44 -0.23 3.49; H10 -4.42 0.48 2.15; O11 -2.86 -0.80 1.59; H12 -3.97 -1.50 1.18; Si(s) -0.19 0.14 -1.66; Ta(s) -2.54 -0.76 -0.59; Ta(s) 0.60 2.68 -0.80; Si(s) 1.68 -1.44 -0.65; Si(s) -0.64 -2.50 -0.01; Si(s) 2.31 0.89 -0.01; Si(s) -1.73 1.70 0.04; Si(s) -5.04 -2.10 0.05"}}, "run_times": ["a search for a fragment's poses with the learned potential PET-MAD (98 atoms): 866 s on 16 vCPUs (AMD EPYC).", "a search for a step's saddles with the learned potential PET-MAD (99 atoms): 5,930 s on 16 vCPUs (Intel Xeon).", "rev-vdW-DF2 search for a saddle and its ends in our DFT code, with the learned potential PET-MAD choosing the steps, 2 runs (99 atoms): 1,298 to 8,422 s each on 16 vCPUs (AMD EPYC, Intel Xeon).", "rev-vdW-DF2 relaxation of a slab in our DFT code (87 atoms): 36 s on 16 vCPUs (AMD EPYC).", "rev-vdW-DF2 single point on a slab in our DFT code, with a search for lower electronic states, 3 runs (87 to 99 atoms): 24 to 598 s each on 16 vCPUs (AMD EPYC, Intel Xeon).", "r²SCAN+rVV10 single point on a slab in our DFT code, with a search for lower electronic states, 2 runs (87 to 99 atoms): 135 to 198 s each on 16 vCPUs (AMD EPYC).", "optB88-vdW single point on a slab in our DFT code, with a search for lower electronic states, 2 runs (87 to 99 atoms): 43 to 153 s each on 16 vCPUs (AMD EPYC, Intel Xeon).", "RPBE single point on a slab in our DFT code, with a search for lower electronic states, 2 runs (87 to 99 atoms): 48 to 79 s each on 16 vCPUs (AMD EPYC, Intel Xeon).", "searches for saddles and their ends with a learned potential, and not DFT (99 atoms): 39 s on one shared H100.", "rev-vdW-DF2 force constants of an adsorbate by finite differences in our DFT code, 2 runs (99 atoms): 751 to 1,091 s each on 16 vCPUs (AMD EPYC, Intel Xeon)."]}